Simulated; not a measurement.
{"formula": "Na4ScPa3Se8", "space_group": "R-3m", "property": "relaxed structure and formation energy", "method": {"name": "r²SCAN+rVV10", "program": "dft", "known_error": "On compounds of Pa to Cm in our tests, with or without rVV10, it missed over 50 measured formation enthalpies by 0.07 to 0.08 eV per atom and 147 volumes by 2.2% on average. Its competing phases and elements may have used any of our builds. Put on one zero, their energies agreed within 0.13 meV per atom in nine of ten, but about one magnetic run in fifty ended in another state."}, "notes": ["A learned potential took the relaxation's first steps, and DFT finished it. No distortion of lower symmetry was looked for, except any that an order of spins or orbitals brings, so the crystal may be unstable against one.", "The values with spin–orbit coupling rest on a further run, with no atom moved and the spins started along c. All the others leave it out. With Pa to Cm we haven't tested the coupling's effect on the formation energy against measurement, and it can differ much between functionals and between programs.", "The hull is built from a list of measured and predicted phases of these elements, in the same method. Most of those were relaxed by a learned potential and then loosely by DFT, which in a few left the potential's cell as it was.", "In our tests the cohesive energies of 22 transition metals missed by 0.4 eV per atom on average, and a compound carries its elements' errors in proportion.", "In our tests the cohesive energies of Th to Cm missed by up to 1 eV per atom.", "A label such as Na1 counts that element's sites, in the structure's order.", "The formation energy is relative to bcc Na, hcp Sc (ferromagnetic in r²SCAN+rVV10, unlike the real metal; the moments lower that metal by about 40 meV per Sc atom), tetragonal Pa and trigonal Se.", "Our list of phases has no other structure of this formula, so none was compared.", "Few compounds of Pa have been made, so a missing competing phase is likelier than usual.", "A partly filled 5f shell has several states in r²SCAN, and a calculation can end in one that is up to 0.1 eV per atom above the lowest, with another gap and another ranking of the magnetic orders.", "The moments on protactinium are the spins alone, without the orbital moment, which opposes the spin and is usually as large or larger. The real moments on protactinium, and their order, may be quite different, or they may vanish.", "Protactinium has no stable isotope, so this crystal is radioactive.", "r²SCAN+rVV10 can choose the wrong magnetic order, or give one to a crystal that really has none."], "caution": "Some of these results are doubtful; see the notes after them.", "values": {"formation_energy_eV_per_atom": -1.577, "energy_above_hull_meV_per_atom": 28, "cohesive_energy_eV_per_atom": 4.76, "band_gap_eV": 0.14, "density_g_per_cm3": 6.1, "volume_Å3_per_atom": 24.86, "magnetic_order": "antiferromagnetic", "kind_of_order_is_decided_in_this_method": true, "net_moment_μB_per_formula_unit": 0.0, "formation_energy_with_spin_orbit_eV_per_atom": -1.573, "band_gap_with_spin_orbit_eV": 0.14, "dimensions_of_bonding": 3, "is_polar": false, "nearest_neighbours_Å": {"Sc–Se": 2.77, "Pa–Se": 2.9, "Na–Se": 2.93}, "neighbours": {"Na1": "6 Se at 3.07 Å [NaSe₆ octahedron, angles 87 to 93°]", "Na2": "6 Se (2 at 2.93 and 4 at 2.95 Å) [NaSe₆ octahedron, angles 82 to 98°]", "Sc": "6 Se at 2.77 Å [ScSe₆ octahedron]", "Pa": "6 Se (4 at 2.90 and 2 at 2.92 Å) [PaSe₆ octahedron, angles 87 to 93°]", "Se1": "3 Pa at 2.92 Å and 3 Na at 2.93 Å", "Se2": "1 Sc at 2.77 Å, 2 Pa at 2.90 Å and 3 Na (2 at 2.95 and 1 at 3.07 Å)"}, "lowest_mixture_of_other_formulas": [{"formula": "Na2PaSe3", "space_group": "C2/m", "share_of_atoms": 0.562, "formation_energy_eV_per_atom": -1.581, "structure_is_from": "OQMD"}, {"formula": "NaScSe2", "space_group": "R-3m", "share_of_atoms": 0.25, "formation_energy_eV_per_atom": -1.847, "structure_is_by_analogy": true}, {"formula": "PaSe", "space_group": "C2/m", "share_of_atoms": 0.188, "formation_energy_eV_per_atom": -1.358, "structure_is_by_analogy": true}], "energy_above_that_mixture_meV_per_atom": 28}, "structure": {"cell": {"a": 8.069, "c": 21.166}, "sites": [["Na", "3a", 0, 0, 0], ["Na", "9e", 0.5, 0, 0], ["Sc", "3b", 0, 0, 0.5], ["Pa", "9d", 0.5, 0, 0.5], ["Se", "6c", 0, 0, 0.2495], ["Se", "18h", 0.1592, 0.8408, 0.5781]], "relaxed_in": "r²SCAN+rVV10", "before_relaxation": {"source": "a calculated one from the Alexandria database", "space_group": "R-3m", "cell": {"a": 8.086, "c": 21.587}, "sites": [["Na", "3a", 0, 0, 0], ["Na", "9e", 0.5, 0, 0], ["Sc", "3b", 0, 0, 0.5], ["Pa", "9d", 0.5, 0, 0.5], ["Se", "6c", 0, 0, 0.2477], ["Se", "18h", 0.161, 0.839, 0.577]]}}, "notes_on_the_results": {"notes": ["Through its 6 Se, Na1 shares edges with 6 Na and 6 Pa, and corners with 6 Sc. Through its 6 Se, Na2 shares edges with 6 Na, 2 Sc and 4 Pa, and corners with 6 Pa. Through its 6 Se, Sc shares edges with 6 Na and 6 Pa, and corners with 6 Na. Through its 6 Se, Pa shares edges with 6 Na, 2 Sc and 4 Pa, and corners with 6 Na.", "Whether the band gap is direct is left open, since the calculated cell, of 32 atoms, is nearly 8 copies of a smaller one, whose bands it folds together. r²SCAN puts the filled 5f levels of protactinium too high and the empty ones too low, so the real gap may be much wider than r²SCAN's.", "Spin–orbit coupling changes the gap by at most a third, and on average narrows the direct gaps by under a third of the least one, so the bands are taken not to be inverted by it. Its band edges weren't searched for again with spin–orbit coupling, so its gap with that may be too wide."]}, "run_times": {"relaxation_and_ground_state": ["The learned potential PET-MAD, first guess at the structure, which DFT may not use (16 atoms): 12 s on 4 vCPUs (Intel Xeon).", "r²SCAN+rVV10 single point, 2 runs (16 atoms): 22 s (5×5×5 k-mesh, light settings) and 32 s (3×3×3 k-mesh, spin-polarised) on 4 vCPUs (Intel Xeon).", "r²SCAN+rVV10 single point, 9 runs (spin-polarised): from 6 s (16 atoms, 128 k-points, light settings) to 96 s (32 atoms, 392 k-points) on 16 vCPUs, summing to 7.4 min.", "r²SCAN+rVV10 relaxation (16 atoms, 100 k-points, spin-polarised, 5 steps): 13 s on 16 vCPUs (AMD EPYC).", "r²SCAN+rVV10 single point with band energies, 4 runs (32 atoms, spin-polarised): from 11 s (25 k-points, bands at 6 k-points) to 1.9 min (392 k-points, bands at 39 k-points) on 16 vCPUs, summing to 4.6 min.", "r²SCAN+rVV10+SOC single point with band energies (32 atoms, 25 k-points, bands at 6 k-points): 81 s on 16 vCPUs (Intel Xeon).", "Together these used 3.7 vCPU-hours."]}}